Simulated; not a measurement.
{"formula": "Rb2NaUTe4", "space_group": "P2/m", "property": "electric field gradients and quadrupole couplings", "method": {"name": "r²SCAN+rVV10", "program": "dft", "known_error": "In our tests on 74 crystals, none a known magnet or with a U, 83 quadrupole couplings lay typically 10% from the measured ones, but small ones can be far off, and in four salts with nearly degenerate d orbitals Fe's Mössbauer splittings were mostly 1.6 to 3 times too large."}, "notes": ["The gradients are for atoms at rest. Vzz is the tensor's principal value of largest size. A coupling is the size of eQVzz/h, for the isotope's tabulated quadrupole moment Q (Stone, IAEA, INDC(NDS)-0833, 2021). A site's number counts its element's sites in the structure's order.", "Spin–orbit coupling is left out, which can move the gradients at and beside U and Te. In our tests it moved some heavy elements' by next to nothing, and Bi's in Bi₂Se₃ by over half.", "The gradients are those of the magnetic state, whose order, uneven filling of the orbitals or slight distortion can give a site a gradient or an asymmetry that the structure's symmetry forbids. Where it makes a site's atoms differ, the largest is given. An NQR line leaves out the hyperfine field of that order, which would split it.", "The remaining notes are on the crystal's structure and ground state.", "A partly filled 5f shell has several states in r²SCAN, and a calculation can end in one that is up to 0.1 eV per atom above the lowest, with another gap and another ranking of the magnetic orders.", "The ground state's moments on uranium are the spins alone, without the orbital moments that spin–orbit coupling brings. The real moments on uranium, and their order, may be quite different, or they may vanish.", "r²SCAN+rVV10 can choose the wrong magnetic order, or give one to a crystal that really has none."], "caution": "The crystal's structure or ground state is in some doubt; see the notes after the results.", "structure": {"cell": {"a": 7.895, "b": 4.606, "c": 8.696, "beta": 107.33}, "sites": [["Rb", "1a", 0, 0, 0], ["Rb", "1e", 0.5, 0.5, 0], ["Na", "1f", 0, 0.5, 0.5], ["U", "1g", 0.5, 0, 0.5], ["Te", "2m", 0.2597, 0, 0.6998], ["Te", "2n", 0.2835, 0.5, 0.3031]], "relaxed_in": "r²SCAN+rVV10", "starting_structure": "a calculated one from the Alexandria database"}, "values": {"sites": {"Rb1": {"Vzz_1e21_V_per_m2": -2.76, "asymmetry": 0.38, "isotope": "87Rb", "quadrupole_coupling_size_MHz": 8.91, "highest_NQR_line_MHz": 4.57}, "Rb2": {"Vzz_1e21_V_per_m2": -3.82, "asymmetry": 0.4, "isotope": "87Rb", "quadrupole_coupling_size_MHz": 12.3, "highest_NQR_line_MHz": 6.33}, "Na": {"Vzz_1e21_V_per_m2": 0.176, "asymmetry": 0.56, "Vzz_axis": "along c", "isotope": "23Na", "quadrupole_coupling_size_MHz": 0.441, "highest_NQR_line_MHz": 0.232}, "U": {"Vzz_1e21_V_per_m2": null}, "Te1": {"Vzz_1e21_V_per_m2": 4.48, "asymmetry": 0.24}, "Te2": {"Vzz_1e21_V_per_m2": -11.6, "asymmetry": 0.21}}}, "ground_state": {"method": "r²SCAN+rVV10", "program": "dft", "energy_above_hull_meV_per_atom": 57, "magnetic_order": "antiferromagnetic"}, "notes_on_the_results": {"notes": ["In 10²¹ V/m², Vzz comes out as −22.2 (asymmetry 0.74) at U. That isn't given as a value, since the f shell may be partly filled, and this calculation can't be relied on for which of its orbitals are filled.", "The remaining notes are on the crystal's structure and ground state.", "In r²SCAN+rVV10, a gap as narrow as this crystal's is often half the real one, or less."]}, "run_times": {"this_property": ["r²SCAN+rVV10 single point with electric field gradients (16 atoms, 64 k-points, spin-polarised): 84 s on 16 vCPUs (Intel Xeon)."]}}